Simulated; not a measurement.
{"formula": "Eu9MgB20O41S2", "space_group": "P6_3/m", "property": "the elastic constants, and the bulk, shear and Young's moduli", "method": {"name": "small strains, starting from the crystal as relaxed in PBE+D3", "program": "our DFT code", "run_in": "PBE+D3", "as_run": ["Our DFT code strained the relaxed crystal, in PBE+D3."], "in_general": "The cell is strained slightly along each independent direction, its atoms are relaxed, and the elastic constants are read from the stresses, in the ground state's own method and magnetic order. The moduli are Hill's means for a dense polycrystal at 0 K. They say how a perfect crystal gives at first, and nothing of when it yields or breaks. Our DFT code, VASP or ABINIT gives the forces and stresses, and our own scripts fit the constants to them. Outside our DFT code they also relax the atoms, and they correct VASP's stress for its cutoff.", "caveats": ["The ground state's runs didn't search the filling of the open d or f shell, so a state of lower energy, perhaps with a gap, may have been missed."]}, "notes": ["Our DFT code strained the relaxed crystal, in PBE+D3."], "values": {"bulk_modulus_in_GPa": null, "shear_modulus_in_GPa": null, "Young's_modulus_in_GPa": null}, "structure": {"cell": {"a": 8.287, "c": 25.081}, "sites": [["Eu", "6h", 0.0844, 0.3165, 0.25], ["Eu", "12i", 0.1083, 0.7679, 0.6014], ["Mg", "2b", 0, 0, 0], ["B", "4f", "1/3", "2/3", 0.528], ["B", "12i", 0.1367, 0.5008, 0.7001], ["B", "12i", 0.1336, 0.7272, 0.0398], ["B", "12i", 0.1453, 0.6289, 0.135], ["O", "4f", "1/3", "2/3", 0.5856], ["O", "6h", 0.4179, 0.3907, 0.25], ["O", "12i", 0.0271, 0.3959, 0.6551], ["O", "12i", 0.0784, 0.8529, 0.0534], ["O", "12i", 0.1171, 0.5943, 0.0761], ["O", "12i", 0.1783, 0.696, 0.6967], ["O", "12i", 0.185, 0.4813, 0.153], ["O", "12i", 0.2005, 0.7285, 0.5109], ["S", "4e", 0, 0, 0.1832]], "relaxed_in": "PBE+D3", "starting_structure": "a measured one from the Crystallography Open Database"}, "notes_on_the_results": {"notes": ["Stiffness: no result. A strained cell's electrons did not reach self-consistency."]}, "run_times": {"this_calculation": ["Our DFT code, PBE+D3 relaxation in a fixed cell for the elastic constants, 2 runs (146 atoms, 50 k-points, spin-polarised, 9 steps): 67 to 93 min each on 16 vCPUs (AMD EPYC).", "Our DFT code, PBE+D3 relaxation in a fixed cell for the elastic constants, with its SCF unconverged, 6 runs (146 atoms, 50 k-points, spin-polarised): 34 min to 2.0 h each on 32 vCPUs, summing to 7.5 h.", "Together these used 281 vCPU-hours."]}}